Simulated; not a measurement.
{"formula": "C6H3Cl2OTl", "space_group": "P2_1/c", "property": "band gap", "method": {"name": "HSE06, without phonons or spin–orbit coupling, but for the values that name the coupling", "program": "dft", "known_error": "In our tests on ten halides of Tl or Pb, HSE06 without spin–orbit coupling missed the measured gap by 0.3 eV on average, either way."}, "notes": ["HSE06's band edges were sought on its k-mesh, at points where the ground state's bands lie at or near their edges, and where its own levels pointed to a narrower gap. So a place that symmetry doesn't fix is usually taken from those bands, and is only rough.", "The change that spin–orbit coupling makes to the gap is from HSE06 made self-consistent with it.", "In our tests on five halides of Tl or Pb, HSE06's gap with the coupling was 0.4 to 1.0 eV narrower than the measured one.", "Coordinates of k are in the reciprocal axes of the conventional cell."], "structure": {"cell": {"a": 3.808, "b": 19.86, "c": 9.657, "beta": 94.3}, "sites": [["Tl", "4e", 0.24, 0.0747, 0.0988], ["H", "4e", 0.1439, 0.6797, 0.5725], ["H", "4e", 0.2098, 0.1124, 0.4858], ["H", "4e", 0.4064, 0.2311, 0.5197], ["C", "4e", 0.2848, 0.6643, 0.6691], ["C", "4e", 0.3582, 0.7107, 0.7741], ["C", "4e", 0.3549, 0.1275, 0.5816], ["C", "4e", 0.3863, 0.5963, 0.6866], ["C", "4e", 0.4293, 0.0803, 0.6851], ["C", "4e", 0.4622, 0.194, 0.6004], ["O", "4e", 0.3197, 0.5519, 0.5871], ["Cl", "4e", 0.2097, 0.7068, 0.2471], ["Cl", "4e", 0.282, 0.5021, 0.1583]], "relaxed_in": "r²SCAN+rVV10", "starting_structure": "a measured one from the Crystallography Open Database"}, "values": {"band_gap_eV": 3.78, "gap_type": "indirect", "valence_top_at": "zone-boundary point k = (0, 0, 0.5)", "conduction_bottom_at": "near k = (0.48, 0.08, 0.27)", "least_direct_gap_eV": 3.93, "least_direct_gap_at": "zone-boundary point k = (0.5, 0, 0)", "band_gap_with_spin_orbit_eV": 3.58, "least_direct_gap_with_spin_orbit_eV": 3.73}, "ground_state": {"method": "r²SCAN+rVV10", "program": "dft", "energy_above_hull_meV_per_atom": 339, "band_gap_eV": 3.15, "band_gap_with_spin_orbit_eV": 2.95, "magnetic_order": "none"}, "run_times": {"this_property": ["HSE06 single point with band energies, 2 runs (52 atoms, 10 k-points): 32 s (bands at 10 k-points) and 37 s (bands at 4 k-points) on 32 vCPUs (AMD EPYC).", "HSE06+SOC single point with band energies (52 atoms, 10 k-points, bands at 4 k-points): 3.5 min on 32 vCPUs (AMD EPYC).", "Together these used 2.5 vCPU-hours."]}}